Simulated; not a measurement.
{"formula": "Sr3Pd3Al8", "space_group": "Immm", "property": "optical response and colour of a metal", "method": {"name": "r²SCAN", "program": "dft", "known_error": "In our tests on 21 metals, its reflectance near 633 nm missed the measured one by 4 percentage points in the median, but by 19 to 28 in copper, TiN and AuAl₂, and in an earlier test by 38 in VN."}, "notes": ["The spectrum is that of independent particles, without local fields or spin–orbit coupling. The free electrons' damping isn't calculated, but taken as 0.1 eV. The transitions between bands are smeared by 0.1 eV, and their lifetimes, which would smooth peaks and dips, are left out.", "A reflectance is a flat surface's at normal incidence, and the colour is that of its mirror reflection in daylight. They and ε are means over polarisations. The film is free-standing and has that mean ε, and the sunlight is AM1.5G. The sphere is far smaller than the wavelength, and a value for a range is a mean over photon energy.", "The lowest plasmon is taken as the first energy at which ε₁ rises through zero with an ε₂ under 2, or under 5 if that zero is sharp. The strongest peak of energy loss can lie far higher. Over 8 eV ε₁ often grazes zero, so the plasmon can be many eV wide, and another zero could have counted. Its energy hasn't been tested against measurement."], "values": {"unscreened_plasma_energy_of_free_electrons_eV": 3.58, "least_unscreened_plasma_energy_over_polarisations_eV": 3.26, "polarisation_of_plasmon_and_onset": "along a", "lowest_plasmon_eV": 12.75, "interband_onset_eV": null, "reflectance_percent": {"450 nm": 54, "550 nm": 55, "633 nm": 59, "650 nm": 61}, "permittivity_at_633_nm": {"ε1": -5.5, "ε2": 19}, "interband_ε2": {"0.5 eV": 29, "0.75 eV": 38, "1 eV": 31, "1.25 eV": 28, "1.5 eV": 28, "2 eV": 19, "3 eV": 12, "5 eV": 4.7}, "plasmonic_quality_−ε1/ε2_at_633_nm": 0.28, "colour_CIELAB": {"L*": 79, "a*": 2, "b*": 1, "C*": 3}, "sunlight_absorbed_by_an_opaque_piece_percent": 41, "daylight_through_a_10_nm_film_percent": 25, "width_of_hyperbolic_range_eV": 0.0, "absorption_of_a_small_sphere_in_water_um2_per_um3": {"400 to 700 nm": 17, "700 to 1350 nm": 4.9}, "mean_interband_ε2_from_800_to_2500_nm": 32}, "structure": {"cell": {"a": 4.395, "b": 10.729, "c": 12.726}, "sites": [["Sr", "2a", 0, 0, 0], ["Sr", "4i", 0, 0, 0.3228], ["Pd", "2d", 0.5, 0, 0.5], ["Pd", "4h", 0, 0.2436, 0.5], ["Al", "8l", 0, 0.2895, 0.1068], ["Al", "8l", 0, 0.3333, 0.3159]], "relaxed_in": "r²SCAN", "starting_structure": "a calculated one from the Alexandria database"}, "ground_state": {"method": "r²SCAN", "program": "dft", "energy_above_hull_meV_per_atom": 77, "magnetic_order": "none"}, "notes_on_the_results": {"notes": ["The free electrons' plasma energy is 3.58 eV (3.9 along a, 3.3 along b and 3.6 along c). The plasmon is given for light polarised along a, where the crystal conducts best. That polarisation's ε₁ first rises through zero at 0.64 eV, but with an ε₂ of 29 that is too damped to count as a plasmon. The lowest zero that is sharp, or has little loss, is the plasmon at 12.75 eV.", "Up to 8 eV, the mean ε₂ of the transitions between bands has a local peak of 38 at 0.8 eV. For light polarised along a, the ε₂ of the transitions between bands is already over 1 at 0.3 eV, the lowest energy that is looked at, so no onset is given. A clear window, in which it stays under 1 just above the plasmon, is looked for only where the plasmon lies under 5 eV.", "At 633 nm, depending on the polarisation, it reflects 62% along a, 57% along b and 60% along c, a contrast of 5 points.", "The absorption of a small sphere of it in water has no strong, clear peak between 0.5 and 5 eV, but rises to 111 μm² per μm³ by 5 eV. The sphere's plasmon needs ε₁ near −3.5 and a small ε₂.", "From 0.62 eV to 1.15 eV, ε₁ is negative for one polarisation and positive for another, and that is the widest of several such stretches. But to count as hyperbolic it has to be larger in size than ε₂ in both, and no such range is 0.05 eV wide. Within that stretch it comes nearest at 0.89 eV, where ε is 9.7 + 37i along a, −11 + 41i along b and −2.6 + 37i along c."]}, "run_times": {"this_property": ["r²SCAN single point with independent-particle optics (14 atoms, 192 k-points, 171 bands, k·p interpolation between the k-points): 2.3 min on 4 vCPUs (AMD EPYC)."]}}